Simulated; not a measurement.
{"formula": "RbLuMnS3", "space_group": "Cmcm", "property": "orbital make-up of the electronic states", "method": {"name": "r²SCAN+rVV10, with Löwdin's projections of the states", "program": "our DFT code", "known_error": "In our tests on 61 crystals, our DFT code and VASP agreed within 0.05 eV on a centre and 1 point on a share nine times in ten, but another choice of orbitals often changes a share by 10 to 60% of itself, and typically moves a centre by 0.1 eV, or by 0.3 for an early metal's d and 0.7 for a metal's p."}, "notes": ["Our DFT code projects the states on free atoms' orbitals, made orthogonal by Löwdin's method, and our own script averages over energy, so counts and shares are approximate.", "A shell's centre is the mean energy of the middle 80% of its filled states, over all its element's atoms, and its marks are the means around their 10% and 90% points. Its count includes its share of the bonds, so a formally empty shell has one too.", "Energies are from the valence-band top, and states are counted down to −12 eV, or −17 for Rb 4p, Lu 5d and S 3p. A shell may have gaps between its marks, so its centre is a mean and needn't be a level. Weight in a distant band can pull a mark far out, and the centre too.", "The shares of the highest filled and the lowest empty state are means over any states that are degenerate with them. Those within 0.3 eV can differ, since a flatter band nearby can outweigh that state.", "The rest of the states lies in shells that aren't named, such as most elements' outer s, or in no orbital, as between the atoms. Most metals' empty p shells aren't projected on, so their neighbours' counts and shares take in part of that weight.", "The d shell of Lu is wide enough to take in part of the neighbours' states, so its weight in the filled states can be too high.", "r²SCAN puts Lu's filled 4f levels too high, so their centre is too shallow.", "These states are calculated without spin–orbit coupling, which would split Lu 4f and Rb 4p.", "The remaining notes are on the crystal's structure and ground state.", "Without a U, the gap in r²SCAN+rVV10 of a compound with moments on an open d shell can be several times too narrow.", "r²SCAN+rVV10 can choose the wrong magnetic order, or give one to a crystal that really has none."], "structure": {"cell": {"a": 3.937, "b": 14.542, "c": 10.392}, "sites": [["Rb", "4c", 0, 0.2614, 0.25], ["Lu", "4a", 0, 0, 0], ["Mn", "4c", 0, 0.5409, 0.25], ["S", "4c", 0, 0.9462, 0.25], ["S", "8f", 0, 0.3796, 0.5545]], "relaxed_in": "r²SCAN+rVV10", "starting_structure": "a calculated one from the Open Quantum Materials Database"}, "values": {"filled_shells": {"Rb 4p": {"electrons_per_atom": 6.0, "centre_eV": -10.52, "lower_mark_eV": -10.8, "upper_mark_eV": -10.4}, "Lu 5d": {"electrons_per_atom": 2.0, "centre_eV": null, "lower_mark_eV": null, "upper_mark_eV": -1.2}, "Lu 4f": {"electrons_per_atom": 14.0, "centre_eV": -4.11, "lower_mark_eV": -4.2, "upper_mark_eV": -4.0}, "Mn 3d": {"electrons_per_atom": 5.4, "centre_eV": -2.4, "lower_mark_eV": -3.9, "upper_mark_eV": -0.5}, "S 3p": {"electrons_per_atom": 4.9, "centre_eV": -2.43, "lower_mark_eV": -4.1, "upper_mark_eV": -0.7}}, "shares_within_0.3_eV_of_the_valence_band_top_percent": {"S 3p": 59, "Mn 3d": 34, "Lu 5d": 2, "the rest": 4}, "shares_within_0.3_eV_of_the_conduction_band_bottom_percent": {"Mn 3d": 51, "Lu 5d": 32, "S 3p": 9, "the rest": 8}, "shares_of_the_highest_filled_state_percent": {"S 3p": 65, "Mn 3d": 28, "Lu 5d": 2, "the rest": 4}, "shares_of_the_lowest_empty_state_percent": {"Mn 3d": 48, "Lu 5d": 39, "S 3p": 6, "the rest": 6}}, "ground_state": {"method": "r²SCAN+rVV10", "program": "our DFT code", "energy_above_hull_meV_per_atom": 4, "magnetic_order": "antiferromagnetic"}, "notes_on_the_results": {"notes": ["Part of Lu 5d lies far down, among the s bands, which pull its lower mark down to −12.2 eV, and can pull its centre too, which comes out at −4.07 eV, so neither is given as a value.", "The highest energy at which Rb 4p holds most of the states is −10.36 eV, and the next band begins 5.50 eV above that."]}, "run_times": {"this_property": ["Our DFT code, r²SCAN+rVV10 single point with density of states (24 atoms, 48 k-points, 384-point k-mesh for the density of states, spin-polarised): 2.6 min on 16 vCPUs (Intel Xeon)."]}}